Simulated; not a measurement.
{"formula": "MnPt7Sb2", "space_group": "I4/mmm", "property": "Bader charges", "method": {"name": "r²SCAN, with Bader's analysis of the density", "program": "our DFT code", "known_error": "In our tests on over 100 crystals, our DFT code's and VASP's mean charges of an element differed by 0.01 e in the median, and by about 0.3 e at most, in perchlorates, where our DFT code's match a calculation with all the electrons."}, "notes": ["Sites are numbered by element in the order of the structure's list, and are given only where an element's atoms differ by 0.05 e or more.", "A Bader charge is not an oxidation state: in a salt it's usually smaller, and in an alloy it also counts how the atoms share the space.", "Our own script averages the atoms' charges, and gives any maximum of the density on a bond between two like atoms of a non-metal or metalloid to those atoms.", "Electrons between the atoms, as in an electride, count as an atom's unless the density has a maximum there.", "The values leave out spin–orbit coupling.", "The remaining notes are on the crystal's structure and ground state.", "r²SCAN can give a metal moments that are too large, or that the real one lacks, and can choose the wrong order."], "caution": "The crystal's structure or ground state is in some doubt; see the notes after the results.", "values": {"mean_charges_e": {"Mn": 1.14, "Pt": -0.44, "Sb": 0.98}, "charges_of_unlike_sites_e": {"Pt1": -0.4, "Pt2": -0.47, "Pt3": -0.44}, "mean_basin_volumes_Å3": {"Mn": 9.7, "Pt": 19.0, "Sb": 16.8}}, "structure": {"cell": {"a": 3.94, "c": 22.672}, "sites": [["Mn", "2a", 0, 0, 0], ["Pt", "2b", 0, 0, 0.5], ["Pt", "4d", 0, 0.5, 0.25], ["Pt", "8g", 0, 0.5, 0.0867], ["Sb", "4e", 0, 0, 0.3328]], "relaxed_in": "r²SCAN", "starting_structure": "a calculated one from the Alexandria database"}, "ground_state": {"method": "r²SCAN", "program": "our DFT code", "energy_above_hull_meV_per_atom": 12, "magnetic_order": "antiferromagnetic", "kind_of_order_is_decided_in_this_method": false}, "notes_on_the_results": {"notes": ["The remaining notes are on the crystal's structure and ground state.", "The magnetic order is undecided, since the lowest states are too close to rank with confidence."]}, "run_times": {"this_property": ["Our DFT code, r²SCAN single point with Bader charges (20 atoms, 392 k-points, spin-polarised): 75 s on 16 vCPUs (AMD EPYC)."]}}